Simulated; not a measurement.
{"series": "A molecule breaks one of a surface atom's bonds (the etchant: H₂O₂; the proton's relay: none; the surface: Si(100)-(2×1), with one H on each dimer atom; the site: 1; the atom's end groups: F; the atom's bonds to the solid: 3; the kind of bond: one to the solid)", "what_changes": "the bond", "about": "These values are gathered from the members' own records, and the series may have further members that aren't given here. A pair of members is compared in the methods that have both. The methods disagree on it if two put it in opposite orders, each by more than any stated margin, and it's otherwise too close to tell if one is within that margin. Signs are counted likewise. A percentage is null where the mean size is within the margin. Agreement between methods doesn't show that they're right.", "quantities": [{"quantity": "the adsorption energy, in eV", "methods_and_checks": [{"for": ["to *Si (a back bond)"], "about": "Plane-wave PAW DFT on slabs in the DFT code, with no zero-point terms. A learned potential proposed the structures, r²SCAN+rVV10 converged them, and any other method is a single point on those. Where 17 saddles from the same search were set against experiments, mostly for small molecules on silicon and metals, r²SCAN+rVV10's energy from the gas was off by 0.38 eV on average (70% of their mean size), and too low in 16. Against seven measured activation energies of eliminations from silanes, halodisilanes and germanes in the gas, r²SCAN+rVV10 with zero-point terms was off by 0.18 eV on average (8%), and missed our mark on the changes between like reactions (0.28 eV off, or about 100% of their mean size). On those molecules ωB97M-V (7%) and CCSD(T) (5%) met our marks. The highest step of one atom's removal didn't predict the measured activation energies of eight whole etches of Si and SiO₂, and missed our mark. Three of those, all by halogens or their atoms, had a stage for which no path to a stable product was found, and the other five were off by 0.8 eV on average (about 80%). RPBE has no dispersion term, so can put a state that dispersion binds, as it does a large adsorbed molecule, far too high. The methods' agreement is therefore also counted without it."}, {"for": ["to *SiH (a dimer bond)"], "about": "Plane-wave PAW DFT on slabs in the DFT code, with no zero-point terms. A learned potential proposed the structures, r²SCAN+rVV10 converged them, and any other method is a single point on those. Where 17 saddles from the same search were set against experiments, mostly for small molecules on silicon and metals, r²SCAN+rVV10's energy from the gas was off by 0.38 eV on average (70% of their mean size), and too low in 16. Against seven measured activation energies of eliminations from silanes, halodisilanes and germanes in the gas, r²SCAN+rVV10 with zero-point terms was off by 0.18 eV on average (8%), and missed our mark on the changes between like reactions (0.28 eV off, or about 100% of their mean size). On those molecules ωB97M-V (7%) and CCSD(T) (5%) met our marks. The highest step of one atom's removal didn't predict the measured activation energies of eight whole etches of Si and SiO₂, and missed our mark. Three of those, all by halogens or their atoms, had a stage for which no path to a stable product was found, and the other five were off by 0.8 eV on average (about 80%). RPBE has no dispersion term, so can put a state that dispersion binds, as it does a large adsorbed molecule, far too high. The methods' agreement is therefore also counted without it. A value “on a cluster” is a hybrid's on the slab, corrected to the named method on a cluster that is cut from it, and so isn't independent of that hybrid's."}], "members": [{"member": "to *Si (a back bond)", "note": "Its own record lists a doubt. A search for the etchant's first reaction there has a record of its own.", "r²SCAN+rVV10": -0.4, "HSE06-D3(BJ)": -0.35, "rev-vdW-DF2": -0.35, "RPBE": 0.1, "ωB97M-V": -0.41}, {"member": "to *SiH (a dimer bond)", "note": "Its own record lists a doubt.", "r²SCAN+rVV10": -0.41, "CCSD(T) on a cluster": -0.36, "HSE06-D3(BJ)": -0.35, "rev-vdW-DF2": -0.35, "RPBE": 0.1, "ωB97M-V on a cluster": -0.37}], "agreement": {"margin": 0.03, "all methods but RPBE and CCSD(T) on a cluster and ωB97M-V on a cluster": {"on_each_member's_sign": {"agree": 2, "disagree": 0}, "on_each_pair's_order": {"agree": 0, "disagree": 0, "too_close_to_tell": 1}}, "all methods": {"on_each_member's_sign": {"agree": 0, "disagree": 2}, "on_each_pair's_order": {"agree": 0, "disagree": 0, "too_close_to_tell": 1}}, "HSE06-D3(BJ) against r²SCAN+rVV10": {"on_each_member's_sign": {"agree": 2, "disagree": 0}, "on_each_pair's_order": {"agree": 0, "disagree": 0, "too_close_to_tell": 1}, "mean_difference": 0.055, "mean_absolute_difference_as_percent_of_the_mean_size": 13.6, "mean_absolute_difference_in_changes_between_members_as_percent_of_their_mean_size": null}, "rev-vdW-DF2 against r²SCAN+rVV10": {"on_each_member's_sign": {"agree": 2, "disagree": 0}, "on_each_pair's_order": {"agree": 0, "disagree": 0, "too_close_to_tell": 1}, "mean_difference": 0.055, "mean_absolute_difference_as_percent_of_the_mean_size": 13.6, "mean_absolute_difference_in_changes_between_members_as_percent_of_their_mean_size": null}, "RPBE against r²SCAN+rVV10": {"on_each_member's_sign": {"agree": 0, "disagree": 2}, "on_each_pair's_order": {"agree": 0, "disagree": 0, "too_close_to_tell": 1}, "mean_difference": 0.505, "mean_absolute_difference_as_percent_of_the_mean_size": 124.7, "mean_absolute_difference_in_changes_between_members_as_percent_of_their_mean_size": null}}}, {"quantity": "the reaction energy, in eV", "methods_and_checks": [{"for": ["to *Si (a back bond)"], "about": "Plane-wave PAW DFT on slabs in the DFT code, with no zero-point terms. A learned potential proposed the structures, r²SCAN+rVV10 converged them, and any other method is a single point on those. Where 17 saddles from the same search were set against experiments, mostly for small molecules on silicon and metals, r²SCAN+rVV10's energy from the gas was off by 0.38 eV on average (70% of their mean size), and too low in 16. Against seven measured activation energies of eliminations from silanes, halodisilanes and germanes in the gas, r²SCAN+rVV10 with zero-point terms was off by 0.18 eV on average (8%), and missed our mark on the changes between like reactions (0.28 eV off, or about 100% of their mean size). On those molecules ωB97M-V (7%) and CCSD(T) (5%) met our marks. The highest step of one atom's removal didn't predict the measured activation energies of eight whole etches of Si and SiO₂, and missed our mark. Three of those, all by halogens or their atoms, had a stage for which no path to a stable product was found, and the other five were off by 0.8 eV on average (about 80%). RPBE has no dispersion term, so can put a state that dispersion binds, as it does a large adsorbed molecule, far too high. The methods' agreement is therefore also counted without it."}, {"for": ["to *SiH (a dimer bond)"], "about": "Plane-wave PAW DFT on slabs in the DFT code, with no zero-point terms. A learned potential proposed the structures, r²SCAN+rVV10 converged them, and any other method is a single point on those. Where 17 saddles from the same search were set against experiments, mostly for small molecules on silicon and metals, r²SCAN+rVV10's energy from the gas was off by 0.38 eV on average (70% of their mean size), and too low in 16. Against seven measured activation energies of eliminations from silanes, halodisilanes and germanes in the gas, r²SCAN+rVV10 with zero-point terms was off by 0.18 eV on average (8%), and missed our mark on the changes between like reactions (0.28 eV off, or about 100% of their mean size). On those molecules ωB97M-V (7%) and CCSD(T) (5%) met our marks. The highest step of one atom's removal didn't predict the measured activation energies of eight whole etches of Si and SiO₂, and missed our mark. Three of those, all by halogens or their atoms, had a stage for which no path to a stable product was found, and the other five were off by 0.8 eV on average (about 80%). RPBE has no dispersion term, so can put a state that dispersion binds, as it does a large adsorbed molecule, far too high. The methods' agreement is therefore also counted without it. A value “on a cluster” is a hybrid's on the slab, corrected to the named method on a cluster that is cut from it, and so isn't independent of that hybrid's."}], "members": [{"member": "to *Si (a back bond)", "note": "Its own record lists a doubt. A search for the etchant's first reaction there has a record of its own.", "r²SCAN+rVV10": -4.61, "HSE06-D3(BJ)": -4.38, "rev-vdW-DF2": -4.27, "RPBE": -3.45, "ωB97M-V": -4.74}, {"member": "to *SiH (a dimer bond)", "note": "Its own record lists a doubt. It's to the lowest product found. The path's own is -5.34 eV in r²SCAN+rVV10.", "r²SCAN+rVV10": -5.61, "CCSD(T) on a cluster": -5.65, "HSE06-D3(BJ)": -5.42, "rev-vdW-DF2": -5.24, "RPBE": -4.5, "ωB97M-V on a cluster": -5.65}], "agreement": {"margin": 0.03, "all methods but RPBE and CCSD(T) on a cluster and ωB97M-V on a cluster": {"on_each_member's_sign": {"agree": 2, "disagree": 0}, "on_each_pair's_order": {"agree": 1, "disagree": 0}}, "all methods": {"on_each_member's_sign": {"agree": 2, "disagree": 0}, "on_each_pair's_order": {"agree": 1, "disagree": 0}}, "HSE06-D3(BJ) against r²SCAN+rVV10": {"on_each_member's_sign": {"agree": 2, "disagree": 0}, "on_each_pair's_order": {"agree": 1, "disagree": 0}, "mean_difference": 0.21, "mean_absolute_difference_as_percent_of_the_mean_size": 4.1, "mean_absolute_difference_in_changes_between_members_as_percent_of_their_mean_size": 4.0}, "rev-vdW-DF2 against r²SCAN+rVV10": {"on_each_member's_sign": {"agree": 2, "disagree": 0}, "on_each_pair's_order": {"agree": 1, "disagree": 0}, "mean_difference": 0.355, "mean_absolute_difference_as_percent_of_the_mean_size": 6.9, "mean_absolute_difference_in_changes_between_members_as_percent_of_their_mean_size": 3.0}, "RPBE against r²SCAN+rVV10": {"on_each_member's_sign": {"agree": 2, "disagree": 0}, "on_each_pair's_order": {"agree": 1, "disagree": 0}, "mean_difference": 1.14, "mean_absolute_difference_as_percent_of_the_mean_size": 22.2, "mean_absolute_difference_in_changes_between_members_as_percent_of_their_mean_size": 5.0}}}]}